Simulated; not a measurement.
{"formula": "RbHgIrF6", "space_group": "P312", "property": "Bader charges", "method": {"name": "r²SCAN, with Bader's analysis of the density", "program": "our DFT code", "known_error": "In our tests on over 100 crystals, our DFT code's and VASP's mean charges of an element differed by 0.01 e in the median, and by about 0.3 e at most, in perchlorates, where our DFT code's match a calculation with all the electrons."}, "notes": ["A Bader charge is not an oxidation state: in a salt it's usually smaller, and in an alloy it also counts how the atoms share the space.", "Our own script averages the atoms' charges, and gives any maximum of the density on a bond between two like atoms of a non-metal or metalloid to those atoms.", "The values leave out spin–orbit coupling.", "The remaining notes are on the crystal's structure and ground state.", "In our tests on compounds of Rh, Ir, Pd, Pt or Au with oxygen or a halogen, the gap in r²SCAN was typically 30 to 50% narrower than HSE06's, which may itself be too wide.", "With spin–orbit coupling a gap in r²SCAN is usually too narrow, so it needn't be nearer the real one than the gap without."], "structure": {"cell": {"a": 5.971, "c": 5.59}, "sites": [["Rb", "1a", 0, 0, 0], ["Hg", "1d", "1/3", "2/3", 0.5], ["Ir", "1f", "2/3", "1/3", 0.5], ["F", "6l", 0.386, 0.0447, 0.6865]], "relaxed_in": "r²SCAN", "starting_structure": "a calculated one from the Alexandria database"}, "values": {"mean_charges_e": {"Rb": 0.94, "Hg": 1.21, "Ir": 1.8, "F": -0.66}, "mean_basin_volumes_Å3": {"Rb": 27.4, "Hg": 21.4, "Ir": 14.1, "F": 15.8}}, "ground_state": {"method": "r²SCAN", "program": "our DFT code", "energy_above_hull_meV_per_atom": 52, "magnetic_order": "none"}, "notes_on_the_results": {"notes": ["The basins leave out 9% of the cell, where the density is under 0.001 electrons per bohr³."]}, "run_times": {"this_property": ["Our DFT code, r²SCAN single point with Bader charges (9 atoms, 7×7×7 k-mesh): 28 s on 4 vCPUs (Intel Xeon)."]}}